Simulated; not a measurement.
{"material": "amorphous Y₀.₇Al₀.₃O₁.₂₉N₀.₁₄ on 4H-SiC", "family": "amorphous insulators on GaN and silicon carbide", "design": {"channel": "4H-SiC", "host": "Y", "guest": "Al", "share": 0.3, "nitrogen": 0.1}, "what": "one periodic stack of amorphous Y₀.₇Al₀.₃O₁.₂₉N₀.₁₄ and 4H-SiC(0001), with two interfaces", "formula": "Al12Y29C120H24N7O63Si120", "method": "Quenched from the melt with the learned potential PET-MAD, and partly relaxed in r²SCAN with the channel's inner planes held. The barriers use this stack's line-up, HSE06 edges for the channel, and dielectric-dependent PBE0 edges for the vibrating glass. The channel is two mirrored halves, whose backs are capped with hydrogen and face each other across a gap.", "check_against_measurements": {"summary": "Barriers for holes were compared with 18 photoemission values from three groups, mostly of simple oxides on GaN. A change of insulator within one group's values was 0.63 eV off, against 1.03 eV for predicting no change, but among the metal oxides alone it was hardly better than predicting no change. Barriers for electrons failed the same check (1.6 eV off, no better than no change), and oxynitrides, the interface's own dipole and the other properties are unchecked.", "properties": {"barrier for holes": {"bar": "missed, with an error in a change of 0.63 eV, where 0.5 was allowed and predicting no change gives 1.03", "least_change_taken_as_resolved": "0.65 eV"}}, "failed": {"barrier for electrons": "an error in a change of 1.63 eV, against a bar of 0.50 and 1.60 for predicting no change"}}, "known_limit": "Against 12 measured cases on GaN and SiC, ten of this method's conduction edges were within about 0.8 eV, as often high as low. MgO's was about 3 eV too low, and that of an oxide of Al and Ti 1.5 eV too high. So a change in the barrier for electrons between insulators was no better than predicting none.", "caveats": ["By our own rule, a cell is partly crystallised if its cations' strongest Bragg peak is over half a perfect crystal's. Glassy ones have 0.15 to 0.4 of it, and some lie between.", "The hybrid's gaps of these glasses can miss those of real films by about 2 eV either way. Silica's is 9.9 eV against a measured 8.9 (Afanas'ev and Stesmans, 2000), and MgO's barriers on GaN are 2.3 eV for holes and 0.1 for electrons, against a measured 1.2 and 2.8 (Supardan and colleagues, 2019)."], "quench_ps": 13.8, "partly_crystallised": false, "strongest_bragg_peak_of_the_cations": 0.279, "barriers_ev": {"electrons": 0.333, "holes": 1.611}, "r2scan_gap_at_one_k_point_ev": 2.72, "largest_force_left_ev_angstrom": 0.039, "structure_from_learned_potential": {"lattice_angstrom": [[9.228, 5.328, 0.0], [-9.228, 5.328, 0.0], [0.0, 0.0, 44.922]], "sites_fractional": [["Si", 0.0007, 0.4979, 0.6126], ["Si", 0.1715, 0.8338, 0.6098], ["Si", 0.003, 0.0051, 0.6102], ["Si", 0.164, 0.3341, 0.6106], ["Si", 0.3401, 0.6686, 0.6123], ["Si", 0.332, 0.1671, 0.6113], ["Si", 0.4973, 0.4948, 0.6101], ["Si", 0.6723, 0.8423, 0.6089], ["Si", 0.499, 0.0038, 0.6083], ["Si", 0.668, 0.3329, 0.6102], ["Si", 0.8321, 0.6636, 0.6098], ["Si", 0.835, 0.1678, 0.6106], ["C", 0.1691, 0.6648, 0.5981], ["C", 0.3314, 0.0011, 0.5952], ["C", 0.1687, 0.1703, 0.596], ["C", 0.3331, 0.5002, 0.597], ["C", 0.5012, 0.8354, 0.5963], ["C", 0.5006, 0.3317, 0.5963], ["C", 0.6655, 0.6673, 0.5971], ["C", 0.8375, 0.0047, 0.5952], ["C", 0.6694, 0.1677, 0.596], ["C", 0.8359, 0.4996, 0.5965], ["C", 0.0015, 0.8333, 0.5972], ["C", 0.999, 0.3343, 0.5966], ["Si", 0.1669, 0.6659, 0.5548], ["Si", 0.3325, 0.0003, 0.5537], ["Si", 0.1672, 0.1676, 0.5542], ["Si", 0.333, 0.4999, 0.5545], ["Si", 0.4997, 0.8332, 0.5541], ["Si", 0.4997, 0.3327, 0.5542], ["Si", 0.6663, 0.6666, 0.5543], ["Si", 0.8343, 0.0014, 0.5536], ["Si", 0.6676, 0.167, 0.5539], ["Si", 0.8342, 0.4998, 0.5543], ["Si", 0.0004, 0.8334, 0.5544], ["Si", 0.9995, 0.3334, 0.5543], ["C", 0.1667, 0.5, 0.5401], ["C", 0.3333, 0.8333, 0.5401], ["C", 0.1667, 1.0, 0.5401], ["C", 0.3333, 0.3333, 0.5401], ["C", 0.5, 0.6667, 0.5401], ["C", 0.5, 0.1667, 0.5401], ["C", 0.6667, 0.5, 0.5401], ["C", 0.8333, 0.8333, 0.5401], ["C", 0.6667, 1.0, 0.5401], ["C", 0.8333, 0.3333, 0.5401], ["C", 0.0, 0.6667, 0.5401], ["C", 0.0, 0.1667, 0.5401], ["Si", 0.1667, 0.5, 0.4979], ["Si", 0.3333, 0.8333, 0.4979], ["Si", 0.1667, 1.0, 0.4979], ["Si", 0.3333, 0.3333, 0.4979], ["Si", 0.5, 0.6667, 0.4979], ["Si", 0.5, 0.1667, 0.4979], ["Si", 0.6667, 0.5, 0.4979], ["Si", 0.8333, 0.8333, 0.4979], ["Si", 0.6667, 1.0, 0.4979], ["Si", 0.8333, 0.3333, 0.4979], ["Si", 0.0, 0.6667, 0.4979], ["Si", 0.0, 0.1667, 0.4979], ["C", 0.1667, 0.6667, 0.4839], ["C", 0.3333, 0.0, 0.4839], ["C", 0.1667, 0.1667, 0.4839], ["C", 0.3333, 0.5, 0.4839], ["C", 0.5, 0.8333, 0.4839], ["C", 0.5, 0.3333, 0.4839], ["C", 0.6667, 0.6667, 0.4839], ["C", 0.8333, 0.0, 0.4839], ["C", 0.6667, 0.1667, 0.4839], ["C", 0.8333, 0.5, 0.4839], ["C", 0.0, 0.8333, 0.4839], ["C", 0.0, 0.3333, 0.4839], ["Si", 0.1667, 0.6667, 0.4419], ["Si", 0.3333, 0.0, 0.4419], ["Si", 0.1667, 0.1667, 0.4419], ["Si", 0.3333, 0.5, 0.4419], ["Si", 0.5, 0.8333, 0.4419], ["Si", 0.5, 0.3333, 0.4419], ["Si", 0.6667, 0.6667, 0.4419], ["Si", 0.8333, 0.0, 0.4419], ["Si", 0.6667, 0.1667, 0.4419], ["Si", 0.8333, 0.5, 0.4419], ["Si", 0.0, 0.8333, 0.4419], ["Si", 0.0, 0.3333, 0.4419], ["C", 1.0, 0.5, 0.428], ["C", 0.1667, 0.8333, 0.428], ["C", 0.0, 0.0, 0.428], ["C", 0.1667, 0.3333, 0.428], ["C", 0.3333, 0.6667, 0.428], ["C", 0.3333, 0.1667, 0.428], ["C", 0.5, 0.5, 0.428], ["C", 0.6667, 0.8333, 0.428], ["C", 0.5, 1.0, 0.428], ["C", 0.6667, 0.3333, 0.428], ["C", 0.8333, 0.6667, 0.428], ["C", 0.8333, 0.1667, 0.428], ["Si", 1.0, 0.5, 0.3858], ["Si", 0.1667, 0.8333, 0.3858], ["Si", 0.0, 0.0, 0.3858], ["Si", 0.1667, 0.3333, 0.3858], ["Si", 0.3333, 0.6667, 0.3858], ["Si", 0.3333, 0.1667, 0.3858], ["Si", 0.5, 0.5, 0.3858], ["Si", 0.6667, 0.8333, 0.3858], ["Si", 0.5, 1.0, 0.3858], ["Si", 0.6667, 0.3333, 0.3858], ["Si", 0.8333, 0.6667, 0.3858], ["Si", 0.8333, 0.1667, 0.3858], ["C", 0.1667, 0.6667, 0.3718], ["C", 0.3333, 0.0, 0.3718], ["C", 0.1667, 0.1667, 0.3718], ["C", 0.3333, 0.5, 0.3718], ["C", 0.5, 0.8333, 0.3718], ["C", 0.5, 0.3333, 0.3718], ["C", 0.6667, 0.6667, 0.3718], ["C", 0.8333, 0.0, 0.3718], ["C", 0.6667, 0.1667, 0.3718], ["C", 0.8333, 0.5, 0.3718], ["C", 0.0, 0.8333, 0.3718], ["C", 0.0, 0.3333, 0.3718], ["H", 0.1667, 0.6667, 0.348], ["H", 0.3333, 0.0, 0.348], ["H", 0.1667, 0.1667, 0.348], ["H", 0.3333, 0.5, 0.348], ["H", 0.5, 0.8333, 0.348], ["H", 0.5, 0.3333, 0.348], ["H", 0.6667, 0.6667, 0.348], ["H", 0.8333, 0.0, 0.348], ["H", 0.6667, 0.1667, 0.348], ["H", 0.8333, 0.5, 0.348], ["H", 0.0, 0.8333, 0.348], ["H", 0.0, 0.3333, 0.348], ["Si", 0.0007, 0.5071, 0.0035], ["Si", 0.1701, 0.8361, 0.9963], ["Si", 0.9992, 0.0004, 0.9995], ["Si", 0.1631, 0.3365, 0.0011], ["Si", 0.3349, 0.6676, 0.9981], ["Si", 0.3333, 0.175, 0.9977], ["Si", 0.5062, 0.505, 0.9973], ["Si", 0.6668, 0.8387, 0.0015], ["Si", 0.5017, 0.0032, 0.9991], ["Si", 0.6677, 0.3309, 0.0011], ["Si", 0.8349, 0.6683, 0.999], ["Si", 0.8344, 0.1702, 0.0016], ["C", 0.1713, 0.6721, 0.0137], ["C", 0.3339, 0.0059, 0.0119], ["C", 0.1652, 0.1695, 0.0132], ["C", 0.3361, 0.5008, 0.0122], ["C", 0.4985, 0.8346, 0.0138], ["C", 0.5011, 0.3371, 0.0128], ["C", 0.6677, 0.6702, 0.0135], ["C", 0.835, 0.0036, 0.0143], ["C", 0.6675, 0.1663, 0.0147], ["C", 0.8317, 0.5021, 0.015], ["C", 0.0025, 0.8349, 0.0126], ["C", 0.9996, 0.3371, 0.0154], ["Si", 0.1684, 0.6688, 0.0558], ["Si", 0.333, 0.0011, 0.0548], ["Si", 0.1667, 0.1668, 0.0558], ["Si", 0.3345, 0.5004, 0.0554], ["Si", 0.4991, 0.8332, 0.0559], ["Si", 0.4997, 0.334, 0.0555], ["Si", 0.6665, 0.6667, 0.0557], ["Si", 0.8337, 0.0004, 0.0563], ["Si", 0.6664, 0.1662, 0.0564], ["Si", 0.8328, 0.5008, 0.0565], ["Si", 0.0008, 0.8334, 0.0552], ["Si", 0.9999, 0.3337, 0.057], ["C", 0.1667, 0.5, 0.0699], ["C", 0.3333, 0.8333, 0.0699], ["C", 0.1667, 1.0, 0.0699], ["C", 0.3333, 0.3333, 0.0699], ["C", 0.5, 0.6667, 0.0699], ["C", 0.5, 0.1667, 0.0699], ["C", 0.6667, 0.5, 0.0699], ["C", 0.8333, 0.8333, 0.0699], ["C", 0.6667, 1.0, 0.0699], ["C", 0.8333, 0.3333, 0.0699], ["C", 0.0, 0.6667, 0.0699], ["C", 0.0, 0.1667, 0.0699], ["Si", 0.1667, 0.5, 0.1121], ["Si", 0.3333, 0.8333, 0.1121], ["Si", 0.1667, 1.0, 0.1121], ["Si", 0.3333, 0.3333, 0.1121], ["Si", 0.5, 0.6667, 0.1121], ["Si", 0.5, 0.1667, 0.1121], ["Si", 0.6667, 0.5, 0.1121], ["Si", 0.8333, 0.8333, 0.1121], ["Si", 0.6667, 1.0, 0.1121], ["Si", 0.8333, 0.3333, 0.1121], ["Si", 0.0, 0.6667, 0.1121], ["Si", 0.0, 0.1667, 0.1121], ["C", 0.1667, 0.6667, 0.1261], ["C", 0.3333, 0.0, 0.1261], ["C", 0.1667, 0.1667, 0.1261], ["C", 0.3333, 0.5, 0.1261], ["C", 0.5, 0.8333, 0.1261], ["C", 0.5, 0.3333, 0.1261], ["C", 0.6667, 0.6667, 0.1261], ["C", 0.8333, 0.0, 0.1261], ["C", 0.6667, 0.1667, 0.1261], ["C", 0.8333, 0.5, 0.1261], ["C", 0.0, 0.8333, 0.1261], ["C", 0.0, 0.3333, 0.1261], ["Si", 0.1667, 0.6667, 0.1682], ["Si", 0.3333, 0.0, 0.1682], ["Si", 0.1667, 0.1667, 0.1682], ["Si", 0.3333, 0.5, 0.1682], ["Si", 0.5, 0.8333, 0.1682], ["Si", 0.5, 0.3333, 0.1682], ["Si", 0.6667, 0.6667, 0.1682], ["Si", 0.8333, 0.0, 0.1682], ["Si", 0.6667, 0.1667, 0.1682], ["Si", 0.8333, 0.5, 0.1682], ["Si", 0.0, 0.8333, 0.1682], ["Si", 0.0, 0.3333, 0.1682], ["C", 1.0, 0.5, 0.182], ["C", 0.1667, 0.8333, 0.182], ["C", 0.0, 0.0, 0.182], ["C", 0.1667, 0.3333, 0.182], ["C", 0.3333, 0.6667, 0.182], ["C", 0.3333, 0.1667, 0.182], ["C", 0.5, 0.5, 0.182], ["C", 0.6667, 0.8333, 0.182], ["C", 0.5, 1.0, 0.182], ["C", 0.6667, 0.3333, 0.182], ["C", 0.8333, 0.6667, 0.182], ["C", 0.8333, 0.1667, 0.182], ["Si", 1.0, 0.5, 0.2242], ["Si", 0.1667, 0.8333, 0.2242], ["Si", 0.0, 0.0, 0.2242], ["Si", 0.1667, 0.3333, 0.2242], ["Si", 0.3333, 0.6667, 0.2242], ["Si", 0.3333, 0.1667, 0.2242], ["Si", 0.5, 0.5, 0.2242], ["Si", 0.6667, 0.8333, 0.2242], ["Si", 0.5, 1.0, 0.2242], ["Si", 0.6667, 0.3333, 0.2242], ["Si", 0.8333, 0.6667, 0.2242], ["Si", 0.8333, 0.1667, 0.2242], ["C", 0.1667, 0.6667, 0.2382], ["C", 0.3333, 0.0, 0.2382], ["C", 0.1667, 0.1667, 0.2382], ["C", 0.3333, 0.5, 0.2382], ["C", 0.5, 0.8333, 0.2382], ["C", 0.5, 0.3333, 0.2382], ["C", 0.6667, 0.6667, 0.2382], ["C", 0.8333, 0.0, 0.2382], ["C", 0.6667, 0.1667, 0.2382], ["C", 0.8333, 0.5, 0.2382], ["C", 0.0, 0.8333, 0.2382], ["C", 0.0, 0.3333, 0.2382], ["H", 0.1667, 0.6667, 0.2621], ["H", 0.3333, 0.0, 0.2621], ["H", 0.1667, 0.1667, 0.2621], ["H", 0.3333, 0.5, 0.2621], ["H", 0.5, 0.8333, 0.2621], ["H", 0.5, 0.3333, 0.2621], ["H", 0.6667, 0.6667, 0.2621], ["H", 0.8333, 0.0, 0.2621], ["H", 0.6667, 0.1667, 0.2621], ["H", 0.8333, 0.5, 0.2621], ["H", 0.0, 0.8333, 0.2621], ["H", 0.0, 0.3333, 0.2621], ["O", 0.7682, 0.041, 0.8073], ["O", 0.0999, 0.1632, 0.9079], ["Y", 0.7457, 0.0257, 0.8563], ["O", 0.999, 0.6679, 0.7072], ["Y", 0.1199, 0.4966, 0.8705], ["N", 0.8206, 0.6536, 0.9607], ["Y", 0.4995, 0.8783, 0.7352], ["Y", 0.8748, 0.9826, 0.7342], ["Y", 0.9767, 0.2527, 0.8001], ["N", 0.0019, 0.0165, 0.6479], ["O", 0.9061, 0.49, 0.8561], ["Al", 0.8396, 0.0034, 0.6701], ["O", 0.4076, 0.9425, 0.6954], ["O", 0.6893, 0.8694, 0.645], ["N", 0.5517, 0.4039, 0.8416], ["Y", 0.1696, 0.3261, 0.7336], ["Y", 0.416, 0.1534, 0.853], ["O", 0.0253, 0.821, 0.8971], ["O", 0.258, 0.5618, 0.8318], ["Y", 0.8278, 0.7555, 0.8692], ["O", 0.4734, 0.854, 0.7875], ["Y", 0.9262, 0.4223, 0.7472], ["O", 0.9365, 0.2042, 0.7505], ["O", 0.5507, 0.1018, 0.7476], ["O", 0.9948, 0.0015, 0.9629], ["O", 0.6745, 0.808, 0.7522], ["Al", 0.6863, 0.7047, 0.9463], ["O", 0.2462, 0.7753, 0.7421], ["O", 0.978, 0.4074, 0.9135], ["O", 0.23, 0.1934, 0.8468], ["Al", 0.0789, 0.1603, 0.8683], ["Y", 0.8376, 0.0183, 0.9313], ["O", 0.9892, 0.2536, 0.8539], ["N", 0.5287, 0.5152, 0.9567], ["Y", 0.2345, 0.6714, 0.6892], ["O", 0.7998, 0.3169, 0.7898], ["O", 0.3867, 0.3357, 0.7521], ["O", 0.6711, 0.3323, 0.6464], ["O", 0.1447, 0.3264, 0.6474], ["Al", 0.1135, 0.8222, 0.7319], ["O", 0.0008, 0.4851, 0.6498], ["O", 0.1976, 0.7072, 0.8958], ["O", 0.7483, 0.1043, 0.9006], ["O", 0.8246, 0.8467, 0.6935], ["O", 0.7513, 0.5539, 0.7639], ["Y", 0.589, 0.1018, 0.7947], ["Al", 0.9088, 0.7094, 0.7772], ["O", 0.0061, 0.619, 0.7863], ["Y", 0.5667, 0.5621, 0.7452], ["O", 0.4909, 0.4833, 0.6469], ["Al", 0.1554, 0.1817, 0.6674], ["Y", 0.3107, 0.3878, 0.9321], ["O", 0.8517, 0.1848, 0.9644], ["O", 0.3259, 0.0074, 0.8977], ["O", 0.1882, 0.8401, 0.6476], ["Y", 0.2344, 0.6692, 0.7908], ["Y", 0.5695, 0.689, 0.676], ["O", 0.0008, 0.1629, 0.6928], ["Y", 0.4519, 0.5523, 0.8509], ["Al", 0.332, 0.0009, 0.6663], ["N", 0.1738, 0.8317, 0.9578], ["Y", 0.9958, 0.8317, 0.6725], ["O", 0.141, 0.3452, 0.9637], ["Al", 0.9867, 0.3528, 0.9496], ["Al", 0.1877, 0.8514, 0.8787], ["O", 0.8374, 0.1675, 0.6487], ["Y", 0.3641, 0.323, 0.8005], ["Y", 0.9903, 0.6382, 0.9291], ["O", 0.1848, 0.9688, 0.7033], ["O", 0.5103, 0.0018, 0.9633], ["Y", 0.368, 0.842, 0.9337], ["O", 0.2889, 0.2856, 0.6962], ["O", 0.384, 0.1248, 0.8023], ["O", 0.625, 0.1514, 0.8479], ["O", 0.8293, 0.6524, 0.6464], ["O", 0.4871, 0.0191, 0.644], ["O", 0.321, 0.1961, 0.961], ["Y", 0.6452, 0.7991, 0.7999], ["O", 0.5313, 0.255, 0.6963], ["O", 0.1131, 0.4513, 0.7039], ["Y", 0.7659, 0.3173, 0.8867], ["O", 0.7389, 0.7918, 0.9114], ["O", 0.9954, 0.502, 0.967], ["O", 0.7019, 0.988, 0.7008], ["O", 0.6341, 0.7782, 0.8508], ["Y", 0.1032, 0.9814, 0.8104], ["Y", 0.1675, 0.015, 0.9322], ["N", 0.3226, 0.1642, 0.6501], ["N", 0.0253, 0.8835, 0.7595], ["O", 0.4894, 0.5672, 0.7954], ["O", 0.6691, 0.3228, 0.965], ["O", 0.3143, 0.4846, 0.8908], ["O", 0.1313, 0.1828, 0.79], ["O", 0.1336, 0.4579, 0.7694], ["O", 0.6771, 0.8463, 0.9645], ["O", 0.4249, 0.6635, 0.7124], ["O", 0.3388, 0.6627, 0.9617], ["Al", 0.4513, 0.34, 0.6748], ["O", 0.3597, 0.6733, 0.6488], ["Y", 0.6404, 0.1345, 0.6815], ["Y", 0.3837, 0.1425, 0.7314], ["Y", 0.7824, 0.4877, 0.6821], ["O", 0.8589, 0.7428, 0.8143], ["O", 0.6016, 0.5207, 0.6981], ["O", 0.941, 0.982, 0.8572], ["Y", 0.7743, 0.4762, 0.8174], ["Al", 0.675, 0.467, 0.9472], ["Al", 0.9898, 0.3316, 0.6749], ["O", 0.7431, 0.4827, 0.9112], ["O", 0.2051, 0.896, 0.8415], ["O", 0.8392, 0.3301, 0.6989]]}, "structure_after_r2scan": {"lattice_angstrom": [[9.228, 5.328, 0.0], [-9.228, 5.328, 0.0], [0.0, 0.0, 44.922]], "sites_fractional": [["Si", 0.9987, 0.496, 0.6121], ["Si", 0.1732, 0.8333, 0.6104], ["Si", 0.0005, 0.0028, 0.6101], ["Si", 0.1615, 0.3324, 0.6099], ["Si", 0.3399, 0.6657, 0.6116], ["Si", 0.3281, 0.1633, 0.6108], ["Si", 0.4954, 0.4917, 0.61], ["Si", 0.6699, 0.8387, 0.6092], ["Si", 0.498, 0.0028, 0.6095], ["Si", 0.6633, 0.3306, 0.6111], ["Si", 0.8321, 0.6636, 0.6099], ["Si", 0.8322, 0.1651, 0.6107], ["C", 0.1681, 0.6633, 0.5983], ["C", 0.3316, 0.9994, 0.5954], ["C", 0.1658, 0.1683, 0.5956], ["C", 0.3318, 0.4975, 0.5965], ["C", 0.5006, 0.835, 0.5966], ["C", 0.4981, 0.3289, 0.5961], ["C", 0.6642, 0.6652, 0.5972], ["C", 0.8345, 0.002, 0.5954], ["C", 0.6677, 0.1668, 0.5966], ["C", 0.833, 0.4975, 0.5971], ["C", 0.002, 0.8323, 0.5974], ["C", 0.9964, 0.3322, 0.5964], ["Si", 0.1668, 0.6657, 0.5549], ["Si", 0.3327, 1.0, 0.5539], ["Si", 0.1667, 0.1672, 0.5541], ["Si", 0.3328, 0.4993, 0.5543], ["Si", 0.4998, 0.8335, 0.5543], ["Si", 0.4994, 0.3321, 0.5542], ["Si", 0.6659, 0.6661, 0.5544], ["Si", 0.8337, 0.001, 0.5538], ["Si", 0.6672, 0.1669, 0.5543], ["Si", 0.8334, 0.4991, 0.5545], ["Si", 0.0008, 0.8333, 0.5545], ["Si", 0.9989, 0.3329, 0.5542], ["C", 0.1667, 0.5, 0.5401], ["C", 0.3333, 0.8333, 0.5401], ["C", 0.1667, 1.0, 0.5401], ["C", 0.3333, 0.3333, 0.5401], ["C", 0.5, 0.6667, 0.5401], ["C", 0.5, 0.1667, 0.5401], ["C", 0.6667, 0.5, 0.5401], ["C", 0.8333, 0.8333, 0.5401], ["C", 0.6667, 1.0, 0.5401], ["C", 0.8333, 0.3333, 0.5401], ["C", 0.0, 0.6667, 0.5401], ["C", 0.0, 0.1667, 0.5401], ["Si", 0.1667, 0.5, 0.4979], ["Si", 0.3333, 0.8333, 0.4979], ["Si", 0.1667, 1.0, 0.4979], ["Si", 0.3333, 0.3333, 0.4979], ["Si", 0.5, 0.6667, 0.4979], ["Si", 0.5, 0.1667, 0.4979], ["Si", 0.6667, 0.5, 0.4979], ["Si", 0.8333, 0.8333, 0.4979], ["Si", 0.6667, 1.0, 0.4979], ["Si", 0.8333, 0.3333, 0.4979], ["Si", 0.0, 0.6667, 0.4979], ["Si", 0.0, 0.1667, 0.4979], ["C", 0.1667, 0.6667, 0.4839], ["C", 0.3333, 0.0, 0.4839], ["C", 0.1667, 0.1667, 0.4839], ["C", 0.3333, 0.5, 0.4839], ["C", 0.5, 0.8333, 0.4839], ["C", 0.5, 0.3333, 0.4839], ["C", 0.6667, 0.6667, 0.4839], ["C", 0.8333, 0.0, 0.4839], ["C", 0.6667, 0.1667, 0.4839], ["C", 0.8333, 0.5, 0.4839], ["C", 0.0, 0.8333, 0.4839], ["C", 0.0, 0.3333, 0.4839], ["Si", 0.1667, 0.6667, 0.4419], ["Si", 0.3333, 0.0, 0.4419], ["Si", 0.1667, 0.1667, 0.4419], ["Si", 0.3333, 0.5, 0.4419], ["Si", 0.5, 0.8333, 0.4419], ["Si", 0.5, 0.3333, 0.4419], ["Si", 0.6667, 0.6667, 0.4419], ["Si", 0.8333, 0.0, 0.4419], ["Si", 0.6667, 0.1667, 0.4419], ["Si", 0.8333, 0.5, 0.4419], ["Si", 0.0, 0.8333, 0.4419], ["Si", 0.0, 0.3333, 0.4419], ["C", 1.0, 0.5, 0.428], ["C", 0.1667, 0.8333, 0.428], ["C", 0.0, 0.0, 0.428], ["C", 0.1667, 0.3333, 0.428], ["C", 0.3333, 0.6667, 0.428], ["C", 0.3333, 0.1667, 0.428], ["C", 0.5, 0.5, 0.428], ["C", 0.6667, 0.8333, 0.428], ["C", 0.5, 1.0, 0.428], ["C", 0.6667, 0.3333, 0.428], ["C", 0.8333, 0.6667, 0.428], ["C", 0.8333, 0.1667, 0.428], ["Si", 1.0, 0.5, 0.3858], ["Si", 0.1667, 0.8333, 0.3858], ["Si", 0.0, 0.0, 0.3858], ["Si", 0.1667, 0.3333, 0.3858], ["Si", 0.3333, 0.6667, 0.3858], ["Si", 0.3333, 0.1667, 0.3858], ["Si", 0.5, 0.5, 0.3858], ["Si", 0.6667, 0.8333, 0.3858], ["Si", 0.5, 1.0, 0.3858], ["Si", 0.6667, 0.3333, 0.3858], ["Si", 0.8333, 0.6667, 0.3858], ["Si", 0.8333, 0.1667, 0.3858], ["C", 0.1667, 0.6667, 0.3718], ["C", 0.3333, 0.0, 0.3718], ["C", 0.1667, 0.1667, 0.3718], ["C", 0.3333, 0.5, 0.3718], ["C", 0.5, 0.8333, 0.3718], ["C", 0.5, 0.3333, 0.3718], ["C", 0.6667, 0.6667, 0.3718], ["C", 0.8333, 0.0, 0.3718], ["C", 0.6667, 0.1667, 0.3718], ["C", 0.8333, 0.5, 0.3718], ["C", 0.0, 0.8333, 0.3718], ["C", 0.0, 0.3333, 0.3718], ["H", 0.1667, 0.6667, 0.348], ["H", 0.3333, 0.0, 0.348], ["H", 0.1667, 0.1667, 0.348], ["H", 0.3333, 0.5, 0.348], ["H", 0.5, 0.8333, 0.348], ["H", 0.5, 0.3333, 0.348], ["H", 0.6667, 0.6667, 0.348], ["H", 0.8333, 0.0, 0.348], ["H", 0.6667, 0.1667, 0.348], ["H", 0.8333, 0.5, 0.348], ["H", 0.0, 0.8333, 0.348], ["H", 0.0, 0.3333, 0.348], ["Si", 0.9998, 0.5038, 0.0033], ["Si", 0.1685, 0.8324, 0.9962], ["Si", 0.999, 0.9981, 0.9995], ["Si", 0.1624, 0.3339, 0.001], ["Si", 0.3342, 0.6651, 0.9982], ["Si", 0.3326, 0.1717, 0.9975], ["Si", 0.5057, 0.5024, 0.9975], ["Si", 0.6666, 0.8369, 0.0014], ["Si", 0.5007, 0.0007, 0.9988], ["Si", 0.667, 0.3284, 0.001], ["Si", 0.8345, 0.6659, 0.9989], ["Si", 0.8333, 0.1671, 0.0015], ["C", 0.1701, 0.6691, 0.0136], ["C", 0.333, 0.0032, 0.0117], ["C", 0.1651, 0.1675, 0.0131], ["C", 0.3353, 0.4986, 0.0122], ["C", 0.4983, 0.8328, 0.0137], ["C", 0.5005, 0.3343, 0.0128], ["C", 0.6675, 0.6685, 0.0135], ["C", 0.8347, 0.0014, 0.0142], ["C", 0.6666, 0.164, 0.0145], ["C", 0.8315, 0.4997, 0.0149], ["C", 0.0018, 0.8327, 0.0127], ["C", 0.9989, 0.3346, 0.0153], ["Si", 0.1681, 0.6683, 0.0557], ["Si", 0.3328, 0.0005, 0.0547], ["Si", 0.1666, 0.1665, 0.0556], ["Si", 0.3344, 0.4999, 0.0554], ["Si", 0.4991, 0.833, 0.0557], ["Si", 0.4995, 0.3334, 0.0554], ["Si", 0.6665, 0.6664, 0.0557], ["Si", 0.8336, 0.0001, 0.0563], ["Si", 0.6663, 0.1658, 0.0563], ["Si", 0.8327, 0.5004, 0.0564], ["Si", 0.0006, 0.8329, 0.0552], ["Si", 0.9997, 0.3332, 0.0569], ["C", 0.1667, 0.5, 0.0699], ["C", 0.3333, 0.8333, 0.0699], ["C", 0.1667, 1.0, 0.0699], ["C", 0.3333, 0.3333, 0.0699], ["C", 0.5, 0.6667, 0.0699], ["C", 0.5, 0.1667, 0.0699], ["C", 0.6667, 0.5, 0.0699], ["C", 0.8333, 0.8333, 0.0699], ["C", 0.6667, 1.0, 0.0699], ["C", 0.8333, 0.3333, 0.0699], ["C", 0.0, 0.6667, 0.0699], ["C", 0.0, 0.1667, 0.0699], ["Si", 0.1667, 0.5, 0.1121], ["Si", 0.3333, 0.8333, 0.1121], ["Si", 0.1667, 1.0, 0.1121], ["Si", 0.3333, 0.3333, 0.1121], ["Si", 0.5, 0.6667, 0.1121], ["Si", 0.5, 0.1667, 0.1121], ["Si", 0.6667, 0.5, 0.1121], ["Si", 0.8333, 0.8333, 0.1121], ["Si", 0.6667, 1.0, 0.1121], ["Si", 0.8333, 0.3333, 0.1121], ["Si", 0.0, 0.6667, 0.1121], ["Si", 0.0, 0.1667, 0.1121], ["C", 0.1667, 0.6667, 0.1261], ["C", 0.3333, 0.0, 0.1261], ["C", 0.1667, 0.1667, 0.1261], ["C", 0.3333, 0.5, 0.1261], ["C", 0.5, 0.8333, 0.1261], ["C", 0.5, 0.3333, 0.1261], ["C", 0.6667, 0.6667, 0.1261], ["C", 0.8333, 0.0, 0.1261], ["C", 0.6667, 0.1667, 0.1261], ["C", 0.8333, 0.5, 0.1261], ["C", 0.0, 0.8333, 0.1261], ["C", 0.0, 0.3333, 0.1261], ["Si", 0.1667, 0.6667, 0.1682], ["Si", 0.3333, 0.0, 0.1682], ["Si", 0.1667, 0.1667, 0.1682], ["Si", 0.3333, 0.5, 0.1682], ["Si", 0.5, 0.8333, 0.1682], ["Si", 0.5, 0.3333, 0.1682], ["Si", 0.6667, 0.6667, 0.1682], ["Si", 0.8333, 0.0, 0.1682], ["Si", 0.6667, 0.1667, 0.1682], ["Si", 0.8333, 0.5, 0.1682], ["Si", 0.0, 0.8333, 0.1682], ["Si", 0.0, 0.3333, 0.1682], ["C", 1.0, 0.5, 0.182], ["C", 0.1667, 0.8333, 0.182], ["C", 0.0, 0.0, 0.182], ["C", 0.1667, 0.3333, 0.182], ["C", 0.3333, 0.6667, 0.182], ["C", 0.3333, 0.1667, 0.182], ["C", 0.5, 0.5, 0.182], ["C", 0.6667, 0.8333, 0.182], ["C", 0.5, 1.0, 0.182], ["C", 0.6667, 0.3333, 0.182], ["C", 0.8333, 0.6667, 0.182], ["C", 0.8333, 0.1667, 0.182], ["Si", 1.0, 0.5, 0.2242], ["Si", 0.1667, 0.8333, 0.2242], ["Si", 0.0, 0.0, 0.2242], ["Si", 0.1667, 0.3333, 0.2242], ["Si", 0.3333, 0.6667, 0.2242], ["Si", 0.3333, 0.1667, 0.2242], ["Si", 0.5, 0.5, 0.2242], ["Si", 0.6667, 0.8333, 0.2242], ["Si", 0.5, 1.0, 0.2242], ["Si", 0.6667, 0.3333, 0.2242], ["Si", 0.8333, 0.6667, 0.2242], ["Si", 0.8333, 0.1667, 0.2242], ["C", 0.1667, 0.6667, 0.2382], ["C", 0.3333, 0.0, 0.2382], ["C", 0.1667, 0.1667, 0.2382], ["C", 0.3333, 0.5, 0.2382], ["C", 0.5, 0.8333, 0.2382], ["C", 0.5, 0.3333, 0.2382], ["C", 0.6667, 0.6667, 0.2382], ["C", 0.8333, 0.0, 0.2382], ["C", 0.6667, 0.1667, 0.2382], ["C", 0.8333, 0.5, 0.2382], ["C", 0.0, 0.8333, 0.2382], ["C", 0.0, 0.3333, 0.2382], ["H", 0.1667, 0.6667, 0.2621], ["H", 0.3333, 0.0, 0.2621], ["H", 0.1667, 0.1667, 0.2621], ["H", 0.3333, 0.5, 0.2621], ["H", 0.5, 0.8333, 0.2621], ["H", 0.5, 0.3333, 0.2621], ["H", 0.6667, 0.6667, 0.2621], ["H", 0.8333, 0.0, 0.2621], ["H", 0.6667, 0.1667, 0.2621], ["H", 0.8333, 0.5, 0.2621], ["H", 0.0, 0.8333, 0.2621], ["H", 0.0, 0.3333, 0.2621], ["O", 0.7705, 0.0191, 0.8065], ["O", 0.0855, 0.141, 0.907], ["Y", 0.744, 0.0084, 0.8557], ["O", 0.0083, 0.6646, 0.706], ["Y", 0.1129, 0.4768, 0.8708], ["N", 0.82, 0.6495, 0.9605], ["Y", 0.4915, 0.8509, 0.7348], ["Y", 0.8699, 0.9651, 0.7351], ["Y", 0.9781, 0.2392, 0.7997], ["N", 0.9987, 0.0143, 0.6478], ["O", 0.8981, 0.4657, 0.8559], ["Al", 0.8366, 0.993, 0.6704], ["O", 0.3935, 0.9007, 0.6947], ["O", 0.6861, 0.8592, 0.6456], ["N", 0.5467, 0.3834, 0.8427], ["Y", 0.1697, 0.3185, 0.7309], ["Y", 0.4118, 0.1297, 0.8508], ["O", 0.0216, 0.8068, 0.8962], ["O", 0.2484, 0.5406, 0.8317], ["Y", 0.8168, 0.7322, 0.8699], ["O", 0.4726, 0.8327, 0.7876], ["Y", 0.9221, 0.4015, 0.747], ["O", 0.9354, 0.1913, 0.7501], ["O", 0.5614, 0.0836, 0.7454], ["O", 0.9959, 0.9974, 0.963], ["O", 0.6684, 0.7845, 0.7519], ["Al", 0.6857, 0.7017, 0.9465], ["O", 0.2509, 0.7891, 0.7472], ["O", 0.9704, 0.3918, 0.9135], ["O", 0.2252, 0.1701, 0.8461], ["Al", 0.0744, 0.1393, 0.8674], ["Y", 0.84, 0.0146, 0.9311], ["O", 0.9862, 0.2327, 0.8533], ["N", 0.5287, 0.5124, 0.957], ["Y", 0.2295, 0.6629, 0.6849], ["O", 0.7984, 0.2966, 0.7899], ["O", 0.3781, 0.3112, 0.7514], ["O", 0.6576, 0.3299, 0.6478], ["O", 0.1381, 0.3237, 0.6467], ["Al", 0.1074, 0.8094, 0.7327], ["O", 0.9961, 0.4815, 0.6497], ["O", 0.1939, 0.6928, 0.8953], ["O", 0.7417, 0.0891, 0.8996], ["O", 0.8267, 0.8351, 0.6937], ["O", 0.7387, 0.5299, 0.7643], ["Y", 0.5946, 0.0801, 0.7935], ["Al", 0.8978, 0.6845, 0.777], ["O", 0.9968, 0.5955, 0.785], ["Y", 0.5564, 0.5374, 0.7438], ["O", 0.4888, 0.4756, 0.6465], ["Al", 0.1558, 0.1828, 0.666], ["Y", 0.3129, 0.3808, 0.9329], ["O", 0.8501, 0.1794, 0.9642], ["O", 0.3218, 0.9946, 0.8967], ["O", 0.1941, 0.8403, 0.648], ["Y", 0.2282, 0.6546, 0.7909], ["Y", 0.5687, 0.6715, 0.6756], ["O", 0.9987, 0.1573, 0.6925], ["Y", 0.4424, 0.5296, 0.8502], ["Al", 0.3413, 0.0093, 0.6699], ["N", 0.1707, 0.8249, 0.9575], ["Y", 0.0068, 0.8385, 0.6721], ["O", 0.1408, 0.3408, 0.9635], ["Al", 0.9854, 0.3468, 0.9499], ["Al", 0.1836, 0.8365, 0.8779], ["O", 0.8335, 0.1628, 0.6491], ["Y", 0.3555, 0.2998, 0.7997], ["Y", 0.9886, 0.6303, 0.9292], ["O", 0.1853, 0.9626, 0.7058], ["O", 0.5061, 0.9972, 0.9629], ["Y", 0.3654, 0.8359, 0.9337], ["O", 0.2889, 0.2941, 0.6936], ["O", 0.3996, 0.1172, 0.7984], ["O", 0.6223, 0.1311, 0.8465], ["O", 0.8336, 0.6574, 0.6465], ["O", 0.4897, 0.021, 0.6453], ["O", 0.3189, 0.1893, 0.9606], ["Y", 0.6399, 0.7741, 0.7995], ["O", 0.4723, 0.1822, 0.6939], ["O", 0.1047, 0.4439, 0.7033], ["Y", 0.7561, 0.3013, 0.8872], ["O", 0.7391, 0.7865, 0.9114], ["O", 0.994, 0.4961, 0.9668], ["O", 0.6998, 0.9711, 0.701], ["O", 0.6279, 0.7557, 0.8508], ["Y", 0.0772, 0.9537, 0.8123], ["Y", 0.1644, 0.0058, 0.9319], ["N", 0.3127, 0.1565, 0.649], ["N", 0.0087, 0.8606, 0.7599], ["O", 0.48, 0.5424, 0.7953], ["O", 0.6682, 0.3209, 0.9648], ["O", 0.306, 0.462, 0.8904], ["O", 0.1226, 0.1568, 0.7906], ["O", 0.134, 0.4445, 0.7689], ["O", 0.6779, 0.8435, 0.9644], ["O", 0.4222, 0.6365, 0.7127], ["O", 0.3381, 0.6602, 0.9617], ["Al", 0.4502, 0.3228, 0.674], ["O", 0.3611, 0.6643, 0.6478], ["Y", 0.6374, 0.1197, 0.6842], ["Y", 0.3749, 0.1074, 0.7376], ["Y", 0.8004, 0.4921, 0.6801], ["O", 0.8498, 0.7169, 0.8148], ["O", 0.5989, 0.4853, 0.6973], ["O", 0.9383, 0.9601, 0.8552], ["Y", 0.7651, 0.4513, 0.8172], ["Al", 0.6748, 0.4646, 0.9469], ["Al", 0.9857, 0.3218, 0.6741], ["O", 0.7412, 0.4784, 0.9107], ["O", 0.2023, 0.8802, 0.8403], ["O", 0.8321, 0.3211, 0.6988]]}, "definitions": "The barrier for holes is the channel's valence edge less the insulator's, and that for electrons is the insulator's conduction edge less the channel's. By our own rule, the glass's valence edge passes over one filled level for every 20 anions, which in oxides usually puts it 0.2 to 0.7 eV under the highest, and with nitrogen can put it further. Its conduction edge passes over up to as many empty levels that are spread over fewer than ten atoms.", "run_times": ["r²SCAN and HSE06 on the channel's crystal (8 atoms): 8 s on 16 vCPUs (Intel Xeon).", "melt, quench and vibrations of the glass with PET-MAD, 6 runs (107 atoms): 1,390 to 1,645 s each on 4 vCPUs (AMD EPYC).", "r²SCAN relaxation of the glass in the DFT code, 6 runs (107 atoms): 167 to 929 s each on 16 vCPUs (Intel Xeon).", "levels of the glass in the DFT code, once with HSE06 and twice with dielectric-dependent PBE0, 6 runs (107 atoms): 273 to 462 s each on 16 vCPUs (Intel Xeon).", "melt and quench of the insulator on the channel with PET-MAD, 10 runs (279 atoms): 945 to 4,989 s each on 16 vCPUs (AMD EPYC).", "r²SCAN relaxation of the stack in the DFT code, 10 runs (375 atoms): 290 to 683 s each on 16 vCPUs (Intel Xeon)."]}